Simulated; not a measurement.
{"formula": "Ti2Te", "space_group": "C2/m", "property": "magnetic ground state among collinear orders", "method": {"name": "r²SCAN", "program": "dft", "known_error": "On metals with no moment on V to Ni or in an f shell in our tests, it told rightly whether a magnet has a net moment or is an antiferromagnet in 4 of 7, gave moments to 7 of 18 that have no magnetic order, and made weak magnets' moments several times too large. Its competing phases and elements may have used one too. Put on one zero, their energies agreed within 0.13 meV per atom in nine of ten, but about one magnetic run in fifty ended in another state."}, "notes": ["The moments are spins alone, and a site's is that within a sphere whose radius is about 0.4 of its atom's shortest bond.", "A label such as Ti1 counts that element's sites, in the structure's order.", "The values with spin–orbit coupling rest on a further run, with no atom moved and the spins started along c. All the others leave it out.", "r²SCAN can give a metal moments that are too large, or that the real one lacks, and can choose the wrong order."], "caution": "Some of these results are doubtful; see the notes after them.", "values": {"magnetic_order": "antiferromagnetic", "kind_of_order_is_decided_in_this_method": true, "net_moment_μB_per_formula_unit": 0.0, "site_moments_μB": {"Ti1": [0.23, -0.23], "Ti2": [0.31, -0.31], "Ti3": [0.6, -0.6], "Ti4": [0.58, -0.58]}, "with_spin_orbit": {"sizes_of_spin_moments_μB": {"Ti": {"from": 0.24, "to": 0.6}}}, "without_it_on_the_same_k_points": {"sizes_of_spin_moments_μB": {"Ti": {"from": 0.24, "to": 0.6}}}, "list_of_orders": [{"order": "the ground state's order (spins opposed in none of the Ti3–Ti3 pairs at 2.75 Å, all of the Ti1–Ti1 pairs at 2.85 Å, none of the Ti2–Ti2 pairs at 3.25 Å, all of the Ti2–Ti3 pairs at 5.00 Å, none of the Ti2–Ti4 pairs at 5.04 Å, none at 5.22 Å and all at 5.27 Å)", "energy_meV_per_magnetic_atom": -10.5}, {"order": "spins opposed in none of the Ti3–Ti3 pairs at 2.75 Å, all of the Ti1–Ti1 pairs at 2.85 Å, all of the Ti2–Ti2 pairs at 3.25 Å, none of the Ti2–Ti3 pairs at 5.00 Å, none of the Ti2–Ti4 pairs at 5.04 Å, all at 5.22 Å and all at 5.27 Å", "energy_meV_per_magnetic_atom": -8.9}, {"order": "spins opposed in half of the Ti3–Ti3 pairs at 2.75 Å, none of the Ti1–Ti1 pairs at 2.85 Å, half of the Ti2–Ti2 pairs at 3.25 Å, all of the Ti2–Ti3 pairs at 5.00 Å, none of the Ti2–Ti4 pairs at 5.04 Å, half at 5.22 Å and half at 5.27 Å", "energy_meV_per_magnetic_atom": -4.3}, {"order": "spins opposed in all of the Ti3–Ti3 pairs at 2.75 Å, all of the Ti1–Ti1 pairs at 2.85 Å, all of the Ti2–Ti2 pairs at 3.25 Å, none of the Ti2–Ti3 pairs at 5.00 Å, all of the Ti2–Ti4 pairs at 5.04 Å, none at 5.22 Å and all at 5.27 Å", "energy_meV_per_magnetic_atom": -0.8}, {"order": "parallel spins (0.3 to 0.6 μB on only half of the Ti)", "energy_meV_per_magnetic_atom": 0}]}, "structure": {"cell": {"a": 14.3, "b": 3.676, "c": 9.449, "beta": 91.25}, "sites": [["Ti", "4i", 0.082, 0, 0.4198], ["Ti", "4i", 0.2106, 0, 0.1309], ["Ti", "4i", 0.262, 0, 0.6058], ["Ti", "4i", 0.4053, 0, 0.3632], ["Te", "4i", 0.1469, 0, 0.8537], ["Te", "4i", 0.4257, 0, 0.8036]], "relaxed_in": "r²SCAN", "starting_structure": "a calculated one from the Open Quantum Materials Database"}, "ground_state": {"method": "r²SCAN", "program": "dft", "energy_above_hull_meV_per_atom": 33}, "notes_on_the_results": {"notes": ["By their coarse meshes of k-points, the list's energies can be several meV off.", "Learned potentials relaxed some other structures of this formula and put them higher, and DFT didn't calculate them, so one may still be lower.", "Spins are parallel out to 2.73 Å, and opposed in all of the Ti3–Ti4 pairs at 3.04 Å and in all at 3.11 Å. That leaves out the Ti atoms with smaller moments.", "This is the lowest state found from 26 collinear starts. The list's distances and energies, per magnetic atom, are from rougher runs with fewer k-points, on the structure relaxed from parallel spins. With the two compared states relaxed and with the full k-points, this state lies 12.1 meV per magnetic atom below parallel spins. The list leaves out further states, from −4.1 up. The atoms that count as magnetic here are 3/4 of the Ti."]}}